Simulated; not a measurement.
{"formula": "HfAu2Zn8", "space_group": "Immm", "property": "plasma frequency and Fermi velocity", "method": {"name": "r²SCAN", "program": "The DFT code and BoltzTraP2 26.3.1", "known_error": "In our tests on 28 metals, its plasma frequencies missed the measured ones by 13% in the median and were mostly too high, most of all in the magnets Fe and FeSn, at 1.7 and 2.6 times the measured."}, "notes": ["BoltzTraP2 interpolated the bands from 3932 irreducible k-points. The sums over the Fermi surface are at 300 K, without spin–orbit coupling. The plasma frequency is Drude's, unscreened. All electrons are taken to have one mean free path λ, which isn't calculated. Correlations that make electrons heavier are left out."], "structure": {"cell": {"a": 4.432, "b": 7.247, "c": 10.941}, "sites": [["Hf", "2a", 0, 0, 0], ["Au", "4h", 0, 0.2169, 0.5], ["Zn", "4i", 0, 0, 0.2815], ["Zn", "4j", 0.5, 0, 0.1629], ["Zn", "8l", 0, 0.3221, 0.1333]], "relaxed_in": "r²SCAN", "starting_structure": "a calculated one from the Alexandria database"}, "values": {"plasma_frequency_eV": 4.24, "rms_fermi_velocity_1e5_m_per_s": 6.42, "resistivity_times_mean_free_path_1e-16_ohm_m2": 19.8, "lowest_plasma_frequency_eV": 3.25, "highest_plasma_frequency_eV": 5.51, "resistivity_times_mean_free_path_along_best_axis_1e-16_ohm_m2": 12.5, "resistivity_times_mean_free_path_along_worst_axis_1e-16_ohm_m2": 31.2}, "ground_state": {"method": "r²SCAN", "program": "dft", "energy_above_hull_meV_per_atom": 76, "magnetic_order": "none"}, "notes_on_the_results": {"notes": ["The plasma frequency is 5.51 eV along a, 3.60 along c and 3.25 along b, with a root mean square of 4.24. On their own k-mesh, these sums have 0.27 states per eV and atom at the Fermi level.", "The resistivity times λ is 12.5 × 10⁻¹⁶ Ω m² along a, 25.4 along c and 31.2 along b, with a harmonic mean of 19.8."]}, "run_times": {"this_property": ["r²SCAN single point with band energies, 11 runs (11 atoms, 288 k-points): from 9 s (bands at 98 k-points) to 47 s (bands at 1,311 k-points) on 16 vCPUs, summing to 4.3 min.", "BoltzTraP2, band interpolation and Boltzmann transport, 4 runs (11 atoms, 6 bands): from 8 s (98 irreducible k-points) to 15 s (1,408 irreducible k-points) on 4 vCPUs (Intel Xeon), summing to 41 s.", "BoltzTraP2, band interpolation and Boltzmann transport (11 atoms, 6 bands, 3,932 irreducible k-points): 63 s on 32 vCPUs (AMD EPYC).", "Together these used 1.7 vCPU-hours."]}}